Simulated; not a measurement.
{"formula": "CsFeMo2O8", "space_group": "P-3", "property": "infrared spectrum", "method": {"name": "r²SCAN+U (U = 2.5 eV on Fe and 2.7 eV on Mo), from the harmonic vibrations at Γ and the Born charges, with those charges from Berry phases, and with the electronic permittivity in HSE06", "program": "dft", "known_error": "In our tests of r²SCAN on 200 measured infrared and Raman lines of 41 crystals, half of the frequencies were within 1.6% and nine in ten within 7%, soft ones worst, but no intensity was compared with a measurement; none of those tests was on a magnet."}, "notes": ["In our tests HSE06's electronic permittivity was 5% below the measured one in MnO, and 7 to 25% below PBEsol+U's in four oxides.", "By symmetry, the optical modes are 5Ag + 5Eg, seen in Raman spectra alone; and 6Au + 6Eu, seen in infrared spectra alone.", "Only a few kinds of bond are examined in naming a mode's motion, so it may also stretch others.", "The magnetic order has less symmetry than the atoms, and the modes are averaged over its domains, so any splitting that it causes is left out.", "The lines are at their harmonic, transverse frequencies. Stability away from Γ wasn't calculated. Intensities are areas, averaged over directions and for a mole of the formula as it's written. A relative one has the largest as 100, and is null where symmetry forbids the line. Brackets give the direction of the field that is absorbed. Only the main shares of the kinetic energy are given.", "The remaining notes are on the crystal's structure and ground state.", "In our tests on oxides, the gap in r²SCAN with a U missed measured ones by 0.5 eV on average, and was about as often too wide as too narrow.", "r²SCAN+U can choose the wrong magnetic order, or give one to a crystal that really has none."], "structure": {"cell": {"a": 5.567, "c": 8.219}, "sites": [["Cs", "1a", 0, 0, 0], ["Fe", "1b", 0, 0, 0.5], ["Mo", "2d", "1/3", "2/3", 0.2928], ["O", "2d", "1/3", "2/3", 0.083], ["O", "6g", 0.0882, 0.3248, 0.3577]], "relaxed_in": "r²SCAN+U (U = 2.5 eV on Fe and 2.7 eV on Mo)", "starting_structure": "a calculated one from the Materials Project"}, "values": {"infrared_active_lines": 12, "strongest_line_cm-1": 792, "its_intensity_km_per_mol": 6555, "total_intensity_km_per_mol": 11016, "highest_polar_longitudinal_frequency_cm-1": 964, "lines": [{"frequency_cm-1": 59, "symmetry": "Eg", "relative_intensity": null, "raman_active": true, "kinetic_energy": "O 70%, Mo 30%"}, {"frequency_cm-1": 61, "symmetry": "Eu (⊥ c)", "relative_intensity": 0, "raman_active": false, "kinetic_energy": "Cs 74%"}, {"frequency_cm-1": 71, "symmetry": "Au (∥ c)", "relative_intensity": 0, "raman_active": false, "kinetic_energy": "Cs 73%"}, {"frequency_cm-1": 104, "symmetry": "Ag", "relative_intensity": null, "raman_active": true, "kinetic_energy": "O 51%, Mo 49%", "motion": "shifts MoO₄ groups"}, {"frequency_cm-1": 149, "symmetry": "Eu (⊥ c)", "relative_intensity": 0, "raman_active": false, "kinetic_energy": "O 96%", "motion": "turns MoO₄ groups"}, {"frequency_cm-1": 155, "symmetry": "Eg", "relative_intensity": null, "raman_active": true, "kinetic_energy": "O 72%, Mo 28%"}, {"frequency_cm-1": 175, "symmetry": "Au (∥ c)", "relative_intensity": 0, "raman_active": false, "kinetic_energy": "O 80%, Fe 17%", "motion": "turns MoO₄ groups"}, {"frequency_cm-1": 217, "symmetry": "Ag", "relative_intensity": null, "raman_active": true, "kinetic_energy": "O 72%, Mo 28%", "motion": "turns MoO₄ groups"}, {"frequency_cm-1": 228, "symmetry": "Eu (⊥ c)", "relative_intensity": 19, "raman_active": false, "kinetic_energy": "Fe 67%, O 25%"}, {"frequency_cm-1": 262, "symmetry": "Au (∥ c)", "relative_intensity": 0, "raman_active": false, "kinetic_energy": "O 45%, Fe 31%, Mo 24%"}, {"frequency_cm-1": 304, "symmetry": "Eu (⊥ c)", "relative_intensity": 7, "raman_active": false, "kinetic_energy": "O 91%", "motion": "bends MoO₄ groups"}, {"frequency_cm-1": 333, "symmetry": "Eg", "relative_intensity": null, "raman_active": true, "kinetic_energy": "O 89%", "motion": "bends MoO₄ groups"}, {"frequency_cm-1": 357, "symmetry": "Ag", "relative_intensity": null, "raman_active": true, "kinetic_energy": "O 96%", "motion": "bends MoO₄ groups"}, {"frequency_cm-1": 362, "symmetry": "Eg", "relative_intensity": null, "raman_active": true, "kinetic_energy": "O 90%", "motion": "bends MoO₄ groups"}, {"frequency_cm-1": 373, "symmetry": "Au (∥ c)", "relative_intensity": 6, "raman_active": false, "kinetic_energy": "O 59%, Fe 38%"}, {"frequency_cm-1": 384, "symmetry": "Eu (⊥ c)", "relative_intensity": 5, "raman_active": false, "kinetic_energy": "O 74%, Mo 18%", "motion": "bends MoO₄ groups"}, {"frequency_cm-1": 771, "symmetry": "Eg", "relative_intensity": null, "raman_active": true, "kinetic_energy": "O 79%, Mo 21%", "motion": "stretches Mo–O antisymmetrically"}, {"frequency_cm-1": 792, "symmetry": "Eu (⊥ c)", "relative_intensity": 100, "raman_active": false, "kinetic_energy": "O 80%, Mo 20%", "motion": "stretches Mo–O antisymmetrically"}, {"frequency_cm-1": 872, "symmetry": "Au (∥ c)", "relative_intensity": 28, "raman_active": false, "kinetic_energy": "O 83%, Mo 17%", "motion": "stretches Mo–O antisymmetrically"}, {"frequency_cm-1": 954, "symmetry": "Ag", "relative_intensity": null, "raman_active": true, "kinetic_energy": "O 82%, Mo 18%", "motion": "stretches Mo–O antisymmetrically"}, {"frequency_cm-1": 959, "symmetry": "Au (∥ c)", "relative_intensity": 0, "raman_active": false, "kinetic_energy": "O 97%", "motion": "stretches Mo–O symmetrically"}, {"frequency_cm-1": 965, "symmetry": "Ag", "relative_intensity": null, "raman_active": true, "kinetic_energy": "O 99%", "motion": "stretches Mo–O symmetrically"}]}, "ground_state": {"method": "r²SCAN+U", "program": "dft", "energy_above_hull_meV_per_atom": 0, "magnetic_order": "antiferromagnetic"}, "notes_on_the_results": {"notes": ["The Born charges, as means over directions and each element's atoms, are 1.37 for Cs, 4.92 for Fe, 4.25 for Mo and −1.85 for O. A line's dipole needn't follow from the mean Born charges, since their principal values run from −4.37 to −0.70 for O."]}, "run_times": {"this_property": ["r²SCAN+U finite-difference Γ-point phonons with their ground state (24 atoms, 45 k-points, spin-polarised): 10 min on 16 vCPUs (AMD EPYC).", "r²SCAN+U single point with Berry-phase polarisation, 37 runs (24 atoms, 54 k-points, spin-polarised): 11 to 41 s each on 16 vCPUs (AMD EPYC), summing to 19 min.", "HSE06 single point (24 atoms, 12 k-points, spin-polarised): 36 s on 16 vCPUs (AMD EPYC).", "HSE06 DFPT permittivity and Born charges with their ground state (24 atoms, 12 k-points, further k-points of its own for the field's response, spin-polarised): 6.4 min on 32 vCPUs (AMD EPYC).", "Together these used 11 vCPU-hours."]}}